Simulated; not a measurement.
{"formula": "Al4CO4", "space_group": "Cmc2_1", "property": "large polarons", "method": {"name": "r²SCAN, by Fröhlich's model and Feynman's solution of it, from the band masses, the Born charges and the vibrations at Γ", "program": "dft", "known_error": "In our tests on six simple semiconductors and halides, the electrons' coupling lay within 20% of the value that follows from measurements in five (listed by Devreese, arXiv:cond-mat/0004497) and was half of it in CuCl (whose measured phonon we took from memory), and holes, edges of d or f bands and compounds of Pb, Bi or Po weren't tested."}, "notes": ["Masses are in electron masses, at the polar phonons' energy from each band edge, and α is the Fröhlich coupling. The model leaves out short-range forces, which can trap a carrier whatever its α.", "Here k is in the reciprocal vectors of the cell that is given.", "The remaining notes are on the crystal's structure and ground state.", "The gap in r²SCAN is typically 20 to 30% too narrow, by our tests."], "values": {"electron_frohlich_coupling": 1.14, "electron_polaron_binding_meV": 112, "electron_polaron_mass_m_e": 0.49, "hole_frohlich_coupling": null, "hole_polaron_binding_meV": null, "hole_polaron_mass_m_e": null, "mean_longitudinal_polar_phonon_meV": 96}, "structure": {"cell": {"a": 5.737, "b": 8.538, "c": 9.095}, "sites": [["Al", "4a", 0, 0.0619, 0], ["Al", "4a", 0, 0.3986, 0.0804], ["Al", "8b", 0.2288, 0.3359, 0.7904], ["C", "4a", 0, 0.1952, 0.1747], ["O", "4a", 0, 0.1952, 0.8448], ["O", "4a", 0, 0.4419, 0.7008], ["O", "8b", 0.2449, 0.0652, 0.4661]], "relaxed_in": "r²SCAN", "starting_structure": "a measured one from the Crystallography Open Database"}, "ground_state": {"method": "r²SCAN", "program": "dft", "energy_above_hull_meV_per_atom": 0, "magnetic_order": "none"}, "notes_on_the_results": {"notes": ["ε∞ is 3.14 and ε₀ is 5.94, and 1/ε∞ − 1/ε₀, as a mean over directions, is 0.149. The longitudinal polar modes that screen most lie between 54 and 118 meV.", "Electrons, at Γ: the conductivity mass is 0.40, and α uses ⟨√m⟩² = 0.40. Summed over the polar modes, α is 1.14, and with a mean phonon of 96 meV the length √(ħ/2mω) is 9.9 Å. The polaron is bound by 112 meV, and its mass is 0.49.", "Holes, at a point near k = (0.63, 0.04, 0.46): the conductivity mass is 8.1, and α uses ⟨√m⟩² = 8.7, over 2 bands. Summed over the polar modes, α is 5.37, and with a mean phonon of 96 meV the length √(ħ/2mω) is 2.1 Å. The polaron is bound by 557 meV, and its mass is 50. With the band's anisotropy, the coupling is taken to add to the polaron's mass as α = 5.86 would in a round band. The bands' mixing, which is left out, would make the polaron heavier. By direction and band, the masses run from about 4.0 to 20 or more, so one mass stands for them only roughly. The polaron's binding and mass are unsure, and α is rough, since the length is too short for a model that treats the crystal as a continuum. None of these numbers for the holes counts as a value, since in r²SCAN another valley, or a flat stretch of the band, lies within 0.05 eV of their edge, and the model leaves that out."]}, "run_times": {"this_property": ["r²SCAN DFPT Γ-point phonons, permittivity and Born charges with their ground state (18 atoms, 48 k-points, 192-point k-mesh for the field's response in a reduced basis): 3.9 min on 16 vCPUs (Intel Xeon).", "r²SCAN single point with band energies, 2 runs (18 atoms, 48 k-points): 9 s (bands at 56 k-points) and 37 s (bands at 393 k-points) on 16 vCPUs (AMD EPYC).", "r²SCAN single point with band energies, 4 runs (18 atoms, 48 k-points): from 13 s (bands at 1 k-point) to 22 s (bands at 21 k-points) on 4 vCPUs, summing to 64 s.", "Together these used 79 vCPU-minutes."]}}